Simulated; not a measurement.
{"formula": "CePt2", "space_group": "Fd-3m", "property": "relaxed structure and ground state", "method": {"name": "HSEsol", "program": "dft", "in_general": "The crystal is relaxed with density functional theory in a plane-wave PAW code, using HSEsol, a hybrid of PBEsol with a quarter of exact exchange at short range, with spin. DFT starts from a learned potential's guess (PET-MAD or PET-OMat) where that lies near the starting structure, and from the starting structure too where the guess goes far. A few collinear magnetic orders are tried wherever a moment survives, and the relaxation keeps the starting symmetry unless such an order lowers it. All this is at 0 K, for perfectly ordered crystals, without zero-point energy, spin–orbit coupling, a Hubbard U or long-range dispersion forces. Here r²SCAN relaxes each crystal first and searches its magnetic orders. HSEsol then relaxes it again on a coarser k-mesh, and its energy is corrected to the usual mesh by the change that r²SCAN shows between the two. In HSE06, where we tested it, that leaves an error of about 2 meV per atom in an insulator, and up to 20 in a metal. Where both functionals give a crystal no moments and a gap of over 0.15 eV, and r²SCAN shows that the coarser mesh displaces its structure, that is corrected in the same way.", "caveats": ["Elemental Ce has several states of the f electrons in HSEsol, and we haven't checked that the lowest is found. So a formation energy is less sure than usual.", "HSEsol keeps HSE06's screening length, which HSE06's authors chose partly by its agreement with 13 solids' measured band gaps."]}, "notes": ["Ce's 4f electrons are in the valence. Functionals often place such levels poorly, and we haven't tested HSEsol on them.", "HSEsol began from r²SCAN's result, and ran on a coarser k-mesh. Its energy is corrected to the usual mesh by the change that r²SCAN shows between the two, which in a metal leaves it uncertain by 5 to 20 meV per atom.", "Elemental Ce has several states of the f electrons in HSEsol, and we haven't checked that the lowest is found. So a formation energy is less sure than usual."], "structure": {"origin_choice": 2, "cell": {"a": 7.695}, "sites": [["Ce", "8a", 0.125, 0.125, 0.125], ["Pt", "16d", 0.5, 0.5, 0.5]], "relaxed_in": "HSEsol", "starting_structure": "a calculated one from the Materials Project", "before_relaxation": {"space_group": "Fd-3m", "origin_choice": 2, "cell": {"a": 7.762}, "sites": [["Ce", "8a", 0.125, 0.125, 0.125], ["Pt", "16d", 0.5, 0.5, 0.5]]}}, "values": {"volume_Å3_per_atom": 18.98, "density_g_per_cm3": 15.46, "formation_energy_eV_per_atom": -1.236, "band_gap_eV": 0.0, "magnetic_order": "antiferromagnetic", "net_spin_moment_μB_per_formula_unit": 0.0, "largest_atomic_spin_moment_μB": 1.0}, "notes_on_the_results": {"notes": ["Relaxed CePt₂: space group Fd-3m, 6 atoms in the primitive cell, 18.98 Å³ per atom, 15.46 g/cm³", "Neighbours: Ce has 12 Pt at 3.19 Å and 4 Ce at 3.33 Å. Pt has 6 Pt at 2.72 Å and 6 Ce at 3.19 Å [icosahedron].", "Formation energy: −1.236 eV per atom, from fcc Ce (space group Fm-3m, ferromagnetic in the lowest state that our search found in HSEsol) and fcc Pt (space group Fm-3m, ferromagnetic in the lowest state that our search found in HSEsol, unlike the real metal).", "Magnetism: undecided, since HSEsol can't rank its best parallel and opposed orders. The results here are for the one that is antiferromagnetic, with no net moment. Spins are opposed in 1/4 of the Ce–Ce pairs at 3.33 Å. The spins form (111) layers 1.1 to 3.3 Å apart, two up and two down. The moments within atomic spheres, whose radii are about 0.4 of each atom's shortest bond and so grow with it, are Ce ±1.00 μB. r²SCAN searched the magnetic orders from seven collinear starts, and its best with opposed spins was then relaxed in HSEsol, as were parallel spins. In HSEsol it lies 3.6 meV per Ce below them, give or take 60 on these k-meshes, which is too little to rank them. The order that can't be ranked against this one has a net moment. In r²SCAN itself, the best order with opposed spins lies 8.2 meV per Ce above parallel spins.", "The d or f electrons can settle in several states. Started with a U on them, they end 76 meV per atom lower than from the usual start, before HSEsol moves any atom, and that state is given. The U itself isn't in the result.", "r²SCAN had relaxed the crystal to 19.48 Å³ per atom.", "Band gap (HSEsol): none, so it is a metal."]}, "run_times": {"this_calculation": ["r²SCAN single point, 11 runs: from 8 s (6 atoms, 7×7×7 k-mesh, light settings) to 67 s (6 atoms, 7×7×7 k-mesh, spin-polarised, light settings) on 4 vCPUs (AMD EPYC), summing to 6.6 min.", "r²SCAN single point, 7 runs (spin-polarised): from 20 s (12 atoms, 256 k-points, light settings) to 7.2 min (24 atoms, 108 k-points, light settings) on 16 vCPUs (AMD EPYC), summing to 16 min.", "r²SCAN relaxation (6 atoms, 7×7×7 k-mesh, spin-polarised, 5 steps): 77 s on 4 vCPUs (AMD EPYC).", "r²SCAN relaxation (12 atoms, 512 k-points, spin-polarised, 6 steps): 5.5 min on 16 vCPUs (AMD EPYC).", "HSEsol single point, 5 runs (spin-polarised): from 54 s (6 atoms, 128 k-points) to 11 min (12 atoms, 64 k-points) on 16 vCPUs, summing to 18 min.", "PBEsol+U single point, 4 runs (spin-polarised): from 4 s (6 atoms, 3×3×3 k-mesh) to 2.2 min (12 atoms, 16 k-points) on 4 vCPUs (AMD EPYC), summing to 2.7 min.", "PBEsol+U search for the lowest filling of the orbitals, 2 runs (spin-polarised, light settings): 7 s (6 atoms, 3×3×3 k-mesh) and 51 s (12 atoms, 16 k-points) on 4 vCPUs (AMD EPYC).", "PBEsol+U single point, with its SCF unconverged (12 atoms, 16 k-points, spin-polarised): 37 s on 4 vCPUs (AMD EPYC).", "HSEsol relaxation, 2 runs (spin-polarised, 5 steps): 2.4 min (6 atoms, 128 k-points) and 8.8 min (12 atoms, 64 k-points) on 16 vCPUs.", "Together these used 14 vCPU-hours."]}}